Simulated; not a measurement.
{"formula": "Y3Al5O12", "space_group": "Ia-3d", "property": "point defect", "of": {"defect": "La on Al's site", "site": ["Al", "16a", 0, 0, 0]}, "method": {"name": "HSE06 supercell at one k-point, with the atoms relaxed from where r²SCAN left them after a search in PBEsol, and corrected for its size, with r²SCAN's changes of energy in a larger supercell of 160 atoms", "program": "VASP 6.6.1, with our DFT code for the band gap and the permittivities, and pydefect 0.10.1 for the correction", "known_error": "This sort of defect wasn't checked systematically, but donors' levels deeper than 0.1 eV were 0.3 eV from measured ones on average, and anion vacancies' 0.5 eV; it binds localised holes less deeply than our study in r²SCAN, by up to 2 eV in the widest gaps; those tests had no larger supercell and no relaxation in the hybrid. This method failed a later check on impurities of many sorts, though it would have passed without the cases in Ge. It missed 11 of 52 measured levels, and we allowed at most a fifth. With each missed one put at a band edge, it was off by 17% of the gap on average, and a guess of mid-gap by 24%. That leaves out 54 more, which it hadn't settled or hadn't been run for. Of the 33 in hosts other than Ge it missed 2, and was off by 9%, against that guess's 24%."}, "notes": ["An electron that might trap itself beside it wasn't sought. An element's sites are numbered in the order in which the structure lists them.", "The remaining notes are on the crystal's structure and ground state.", "The gap in r²SCAN is typically 20 to 30% too narrow, by our tests."], "caution": "Some of these results are doubtful; see the notes after them.", "values": {"stable_charges": null, "transition_levels": null}, "structure": {"cell": {"a": 12.01}, "sites": [["Y", "24c", 0.125, 0, 0.25], ["Al", "16a", 0, 0, 0], ["Al", "24d", 0.375, 0, 0.25], ["O", "96h", 0.0307, 0.0504, 0.6489]], "relaxed_in": "r²SCAN", "starting_structure": "a measured one from the Crystallography Open Database"}, "ground_state": {"method": "r²SCAN", "program": "our DFT code", "energy_above_hull_meV_per_atom": 0, "magnetic_order": "none"}, "notes_on_the_results": {"notes": ["Charges from +2 to −2 were calculated, in a supercell of 80 atoms whose images lie 10.4 Å apart. There, at one mean-value k-point, away from Γ, VASP relaxed 41 defect structures with PBEsol, and then, with r²SCAN, the best at each charge that the defect held. A relaxation stops, often at its first step in the second functional, once it is predicted to gain under 4 meV more in the first or 8 meV in the second, and that gain is counted. One that runs out of steps may have up to 50 meV left. The size correction (after Kumagai and Oba) uses a static permittivity of 11.1. Each of two sites of Al had its own search through the charges. The numbers here are for the site Al1, on which the defect costs least in r²SCAN, to within 0.1 eV, in mid-gap.", "VASP then relaxed the perfect cell and six of the defect's structures in HSE06, on the same lattice. The perfect cell's atoms moved by up to 0.01 Å, which gained 0.02 eV, and the defect's structures were given the same moves beforehand. The valence-band top is the perfect cell's highest level, moved by r²SCAN's step from its k-point to the true top. The gap of 6.31 eV is HSE06's by our DFT code on r²SCAN's structure, plus the 0.05 eV by which relaxing widened it at the cell's k-point.", "With r²SCAN, VASP also relaxed the states that are stable or nearly so in a larger supercell, of 160 atoms whose images lie 12.0 Å apart, and corrected them likewise. That changed their energies by −0.01 eV at +1, −0.16 eV at 0, −0.23 eV at −1 and −0.34 eV at −2. HSE06 wasn't run in that cell, and its energies at those charges are given the same changes. A still larger cell might move a level by up to as much again, either way.", "Its levels in HSE06 aren't settled, since the study in r²SCAN, with self-interaction taken out, traps a hole on it, and the hybrid binds it less than that study does, and by under 0.6 eV if at all, starting from a structure from that study.", "Counting from the valence-band top, the study from r²SCAN's energies, in HSE06's gap of 6.26 eV on r²SCAN's structure, has (+1/0) at 0.96 eV; (0/−1) at 6.10 eV. That study's energy at a charge of +1 isn't plain r²SCAN's, whose self-interaction tends to spread a carrier. The trapped hole's energy is taken from its orbital, as calculated in the same structure without that carrier. Not all of that study's levels are settled.", "These further numbers aren't settled. By HSE06's own states, at +2, +1, 0, −1 and −2, (+1/0) lies 0.41 eV above the valence-band top, and (0/−1) lies 0.14 eV below the conduction-band bottom.", "This defect has no settled list of stable charges in HSE06 or DD-RSH-CAM, so the functionals aren't compared on those, or on whether it has donor or acceptor levels. The one level that can be compared is (+1/0): r²SCAN and DD-RSH-CAM put it 15% and 20% of the way up their gaps, and differ by 5% of the gap. Levels that aren't settled in HSE06 or DD-RSH-CAM are left out of this comparison, and the functionals may differ more on those. These results aren't independent: each hybrid starts from r²SCAN's structures and spins and tries no other charge, and r²SCAN takes HSE06's band edges."]}, "run_times": {"this_property": ["Our DFT code, r²SCAN single point (80 atoms, 3×3×3 k-mesh): 9 s on 16 vCPUs (AMD EPYC).", "Our DFT code, HSE06 single point with band energies (80 atoms, 2×2×2 k-mesh, bands at 1 k-point): 2.5 min on 32 vCPUs (AMD EPYC).", "Our DFT code, r²SCAN single point with band energies (80 atoms, 3×3×3 k-mesh, bands at 4 k-points): 14 s on 16 vCPUs (AMD EPYC).", "Our DFT code, r²SCAN DFPT Γ-point phonons, permittivity and Born charges with their ground state (80 atoms, 3×3×3 k-mesh, further k-points of its own for the field's response): 4.8 min on 16 vCPUs (AMD EPYC).", "pydefect, finite-size charge corrections, 58 runs: 2 to 5 s each on 4 vCPUs, summing to 2.2 min.", "Its runs, timed or not, include those on the perfect crystal, and the semilocal search for the defect's structures."]}}